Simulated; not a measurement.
{"formula": "Na2PdF4", "space_group": "P2_1/c", "property": "electric field gradients and quadrupole couplings", "method": {"name": "r²SCAN", "program": "dft", "known_error": "In our tests on 74 crystals, 83 quadrupole couplings of various elements lay typically 10% from the measured ones, and within 25% four times in five, though small ones can be far off."}, "notes": ["The gradients are for atoms at rest. Vzz is the tensor's principal value of largest size. A coupling is the size of eQVzz/h, for the isotope's tabulated quadrupole moment Q (Stone, IAEA, INDC(NDS)-0833, 2021). A site's number counts its element's sites in the structure's order.", "The remaining notes are on the crystal's structure and ground state.", "In our tests on compounds of Rh, Ir, Pd, Pt or Au with oxygen or a halogen, the gap in r²SCAN was typically 30 to 50% narrower than HSE06's, which may itself be too wide."], "caution": "The crystal's structure or ground state is in some doubt; see the notes after the results.", "values": {"sites": {"Na": {"Vzz_1e21_V_per_m2": 0.58, "asymmetry": 0.44, "Vzz_axis": "at 60° to its shortest bond (to F)", "isotope": "23Na", "quadrupole_coupling_size_MHz": 1.47, "highest_NQR_line_MHz": 0.759}, "Pd": {"Vzz_1e21_V_per_m2": null}, "F1": {"Vzz_1e21_V_per_m2": 14.0, "asymmetry": 0.09}, "F2": {"Vzz_1e21_V_per_m2": 13.6, "asymmetry": 0.01}}}, "structure": {"cell": {"a": 3.396, "b": 5.581, "c": 9.929, "beta": 93.99}, "sites": [["Na", "4e", 0.2795, 0.0437, 0.3488], ["Pd", "2a", 0, 0, 0], ["F", "4e", 0.2153, 0.1942, 0.5738], ["F", "4e", 0.2166, 0.6796, 0.661]], "relaxed_in": "r²SCAN", "starting_structure": "a calculated one from the Materials Project"}, "ground_state": {"method": "r²SCAN", "program": "dft", "energy_above_hull_meV_per_atom": 0, "magnetic_order": "none"}, "notes_on_the_results": {"notes": ["In 10²¹ V/m², Vzz comes out as −29.2 (asymmetry 0.03) at Pd. That isn't given as a value, since it's what is left of large parts that cancel, on which our codes have disagreed.", "The remaining notes are on the crystal's structure and ground state.", "One compound that might be among its lowest competing phases, Na₁₇Pd₁₅F₄₈ (from the Materials Project, space group P1, with 160 atoms in its primitive cell), went uncalculated, so the energy above the hull may be too low."]}, "run_times": {"this_property": ["r²SCAN single point with electric field gradients (14 atoms, 210 k-points): 13 s on 4 vCPUs (AMD EPYC)."]}}